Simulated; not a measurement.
{"formula": "BaCuIn2Ge", "space_group": "I4mm", "property": "electron–phonon coupling and superconductivity", "method": {"name": "Harmonic phonons and their coupling to the electrons by linear response in r²SCAN, without spin–orbit coupling, and then the isotropic Eliashberg equations, with an assumed μ* of 0.13, the conventional value (arXiv:cond-mat/9604124), which we take at the phonons' root mean square energy", "program": "dft", "known_error": "In our tests on 39 superconductors it gave 0.3 to 5.5 times the measured transition temperature, and typically 1.3 times, on 20 its λ was typically 1.5 times the value inferred from experiment, and a few metals that hardly superconduct, or don't, got transitions of up to 12 K."}, "notes": ["The mesh of phonons stands for a supercell 11 Å wide. The electrons' smearing of 0.4 eV, with which the phonons were calculated, can hide a weak charge-density wave. For the sums over the Fermi surface, the phonons and their coupling were interpolated onto a much denser mesh.", "A transition temperature of zero means that none was found down to 0.1 K."], "caution": "Some of these results are doubtful; see the notes after them.", "values": {"electron_phonon_coupling_lambda": 0.34, "lambda_by_the_element_that_moves": {"Ba": 0.07, "Cu": 0.06, "In": 0.13, "Ge": 0.08}, "three_lowest_branches_share_of_lambda_percent": 25, "most_strongly_coupled_share_of_the_zone_that_gives_half_of_lambda_percent": 36, "superconducting_temperature_K": 0.0, "superconducting_temperature_at_other_mu_star_K": {"0.10": 0.17, "0.16": 0}, "superconducting_temperature_anisotropic_K": 0.0, "sommerfeld_coefficient_with_phonon_enhancement_mJ_per_K2_per_mol_of_formula_units": 4.7, "states_of_both_spins_at_fermi_level_per_eV_per_atom": 0.3, "plasma_energy_eV": 4.2, "root_mean_square_fermi_speed_1e6_m_per_s": 0.75, "coupling_weighted_logarithmic_mean_phonon_energy_meV": 12, "coupling_weighted_root_mean_square_phonon_energy_meV": 13, "lambda_times_mean_square_phonon_energy_meV2": 61, "phonon_energy_below_which_half_of_lambda_lies_meV": 12, "highest_phonon_energy_meV": 23}, "structure": {"cell": {"a": 4.602, "c": 11.516}, "sites": [["Ba", "2a", 0, 0, 0], ["Cu", "2a", 0, 0, 0.3775], ["In", "4b", 0, 0.5, 0.2528], ["Ge", "2a", 0, 0, 0.5925]], "relaxed_in": "r²SCAN", "starting_structure": "a guess, made by putting other elements into another crystal's structure, and relaxing or resizing it with learned potentials"}, "ground_state": {"method": "r²SCAN", "program": "dft", "energy_above_hull_meV_per_atom": 7, "magnetic_order": "none"}, "notes_on_the_results": {"notes": ["With an eighth of the points on the mesh for the Fermi surface, λ comes out within 1%. The full mesh's density of states is within 3% of the converged one. The phonons' own mesh wasn't refined. The phonons were calculated directly at none of the wavevectors that would double the primitive cell, so an instability there could be missed."]}, "run_times": {"this_property": ["r²SCAN single point, 2 runs (5 atoms): 8 s (75 k-points) and 31 s (864 k-points) on 4 vCPUs (Intel Xeon).", "r²SCAN relaxation (5 atoms, 400 k-points, 4 steps): 28 s on 4 vCPUs (Intel Xeon).", "r²SCAN DFPT electron–phonon coupling with its ground state, Boltzmann resistivity and Eliashberg equations (5 atoms, 243 k-points, 9-point q-mesh, 4,608-point fine k- and q-mesh): 2.1 h on 16 vCPUs (Intel Xeon).", "Together these used 34 vCPU-hours."]}}